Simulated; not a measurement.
{"formula": "CaYAuSe3", "space_group": "Cmcm", "property": "spin–orbit splittings at the band edges", "method": {"name": "r²SCAN with spin–orbit coupling", "program": "dft", "known_error": "In our tests on 11 semiconductors with no atom heavier than tellurium, r²SCAN's split-off energies were typically 5% under the measured ones (in Carrier and Wei, arXiv:cond-mat/0403409), while its gaps are usually too narrow, and its spin splittings have had only one test against measurement (Sakano et al., arXiv:1205.3005)."}, "notes": ["The bands, and so the gap, were made self-consistent with spin–orbit coupling, with no atom moved.", "The crystal has an inversion, which with time reversal keeps every level twofold, so no band's spins are split.", "The remaining notes are on the crystal's structure and ground state.", "The gap in r²SCAN is typically 20 to 30% too narrow, by our tests."], "structure": {"cell": {"a": 4.037, "b": 13.502, "c": 10.702}, "sites": [["Ca", "4c", 0, 0.2357, 0.25], ["Y", "4a", 0, 0, 0], ["Au", "4c", 0, 0.5292, 0.25], ["Se", "4c", 0, 0.9002, 0.25], ["Se", "8f", 0, 0.3541, 0.5601]], "relaxed_in": "r²SCAN", "starting_structure": "a calculated one from the Alexandria database"}, "values": {"r²SCAN_gap_without_the_coupling_eV": 1.5, "r²SCAN_gap_with_the_coupling_eV": 1.44, "valence_top_at": "Γ", "conduction_bottom_at": "Γ", "valence_spin_splitting_meV": 0, "valence_spin_splitting_coefficient_α_eV_Å": 0, "conduction_spin_splitting_meV": 0, "conduction_spin_splitting_coefficient_α_eV_Å": 0}, "ground_state": {"method": "r²SCAN", "program": "dft", "energy_above_hull_meV_per_atom": 97, "magnetic_order": "none"}, "notes_on_the_results": {"notes": ["Without the coupling, neither edge is a threefold level that lies clear of the other bands, so no split-off energy is given."]}, "run_times": {"this_property": ["r²SCAN+SOC single point with band energies (12 atoms, 48 k-points, with a search for the band edges over many further k-points): 26 s on 16 vCPUs (Intel Xeon)."]}}